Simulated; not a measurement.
{"formula": "Sc6GaP2S3", "space_group": "C2/m", "property": "Bader charges", "method": {"name": "r²SCAN, with Bader's analysis of the density", "program": "our DFT code", "known_error": "In our tests on over 100 crystals, our DFT code's and VASP's mean charges of an element differed by 0.01 e in the median, and by about 0.3 e at most, in perchlorates, where our DFT code's match a calculation with all the electrons."}, "notes": ["Sites are numbered by element in the order of the structure's list, and are given only where an element's atoms differ by 0.05 e or more.", "A Bader charge is not an oxidation state: in a salt it's usually smaller, and in an alloy it also counts how the atoms share the space.", "Our own script averages the atoms' charges, and gives any maximum of the density on a bond between two like atoms of a non-metal or metalloid to those atoms.", "Electrons between the atoms, as in an electride, count as an atom's unless the density has a maximum there."], "structure": {"cell": {"a": 16.427, "b": 3.695, "c": 7.602, "beta": 103.89}, "sites": [["Sc", "4i", 0.1671, 0, 0.0884], ["Sc", "4i", 0.1706, 0, 0.5772], ["Sc", "4i", 0.4995, 0, 0.743], ["Ga", "2a", 0, 0, 0], ["P", "4i", 0.3336, 0, 0.6665], ["S", "2c", 0, 0, 0.5], ["S", "4i", 0.3318, 0, 0.169]], "relaxed_in": "r²SCAN", "starting_structure": "a calculated one from the Alexandria database"}, "values": {"mean_charges_e": {"Sc": 1.65, "Ga": -1.67, "P": -1.85, "S": -1.51}, "charges_of_unlike_sites_e": {"Sc1": 1.65, "Sc2": 1.7, "Sc3": 1.6}, "mean_basin_volumes_Å3": {"Sc": 10.9, "Ga": 28.0, "P": 26.9, "S": 25.6}}, "ground_state": {"method": "r²SCAN", "program": "our DFT code", "energy_above_hull_meV_per_atom": 45, "magnetic_order": "none"}, "run_times": {"this_property": ["Our DFT code, r²SCAN single point with Bader charges (12 atoms, 450 k-points): 17 s on 16 vCPUs (AMD EPYC)."]}}